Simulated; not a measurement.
{"case": "C in place of Si at the interface of CoSi₂(001) on Si(001), with half a plane of Co", "method": "The results below are calculated by density functional theory, and not measured. Each follows the name of its functional. The learned potential PET-MAD relaxed 237 starting structures. From its lowest, r²SCAN in our DFT code (PAW, 500 eV, Gaussian smearing of 0.1 eV) relaxed 19 to 0.02 eV/Å on a shifted 3×3 k-mesh, and gave the listed sites' values on 6×6. The slab has a dipole correction. Its two ends are held, at the distance that PET-MAD's relaxation or else the clean cell gave, unless r²SCAN's stress across it was over 0.3 GPa and so reset that. HSE06, also in our DFT code, ran on the whole cell at r²SCAN's structures. Its value is its difference from r²SCAN on 4×4, added to r²SCAN's. Taking that on 3×3 instead moves the energies and shifts that are given by up to 0.03 eV. For 5 of HSE06's sites our DFT code warned that a state with a gap or unpaired electrons might lie lower, which wasn't pursued. Band edges are the bulk crystal's in the same functional, placed in the cell by the potential at its atoms. For the lower density, only each region's lowest site, and any undistorted rival of a distorted one, were relaxed again by r²SCAN in a wider cell, with spin where they had it and values on 3×3. The meshes leave a change of under about 0.03 eV between the densities unresolved. A site has spin only where a moment is given. Nothing has spin–orbit coupling.", "check_against_measurements": "This method failed its check against measurements: r²SCAN missed 14 segregation and partition energies at silicides and germanides by 0.46 eV (root mean square), against 0.28 eV for guessing zero, though nearly all of those rest on one study each and about half weren't at equilibrium. Its shifts at the lowest site missed 22 measured changes in the effective barrier, mostly at unknown densities of dopant, by 0.26 eV, against 0.29 eV for guessing no change, and had the right sign for only 11 of the 15 that were 0.1 eV or more. No measurement tested the segregation energy from the semiconductor's interior, which site is lowest, the barriers themselves, or any value in HSE06 or at the lower density.", "numerical_checks": "In 24 cases at contacts, r²SCAN single points in VASP came within 0.08 eV of our DFT code's for one segregation energy each and any shift, and a finer k-mesh moved those by up to 0.04 eV. A longer search found no lower site for that energy but for a form of Se in Si that only a dense sheet can take. A slab thinner by a fifth moved four dopants' energies at one contact by up to 0.07 eV from the semiconductor's interior and 0.13 eV from the metal's.", "limits": "This is one ordered interface at 0 K, with one dopant atom in each cell. It has no steps, dislocations, vacancies, clusters or second phases, which can dominate a real sample, and nothing tests whether so much of the dopant would dissolve.", "interface": "Calculated figures here are r²SCAN's, unless another method is named. CoSi₂ (fluorite type, space group Fm-3m, with a = 5.32 Å before straining) is laid with its (001) face on Si(001), and its [1 0 0] direction along the semiconductor's [1 0 0]. The semiconductor has r²SCAN's own lattice, and the contact is strained to fit it, by +2.4% both along that direction and across it. That leaves it under a mean tension of 3.8 GPa, which a relaxed film lacks. That stress lowers a dopant's energy inside the contact by about 0.12 eV for each 5 Å³ that it adds, and does the opposite for one that shrinks the crystal. The Si ends in a plane of 4 Si, with 2 bonds between those atoms. The next plane has 2 Co, and the one over it 8 Si. The bonds from the semiconductor to the contact, up to 1.2 times the sum of the covalent radii, are 6 Si–Co of 2.31 to 2.32 Å and 4 Si–Si of 2.37 to 2.48 Å. The slab has 30 Å of the semiconductor under 14 Å of the contact. The contact's far face is held on the strained crystal's sites, and is bare. Hydrogen closes every bond of the semiconductor's far face. The learned potential PET-MAD searched over where each crystal ends and how the two lie, with single atoms of Co and Si added or removed, and r²SCAN relaxed 10 of its lowest structures. The lowest of those was taken. Short anneals with that potential then found no lower arrangement of the same atoms. The search may have missed a lower structure, and kept only abrupt ones, so any mixing or further reaction of the two crystals is left out. The structure wasn't compared with a measured one.", "definitions": "The segregation energy is that of the cell with C on the lowest site found at the interface, less that with it on the lowest found in one side's interior, both in place of Si. It is negative where the dopant prefers the interface, which reaches from about 3.8 Å under the boundary to 3.8 Å over it. The boundary is the height at which Si, below, meets CoSi₂. The energies in sites count from that lowest site at the interface. Every cell is neutral and has one dopant, so in an interior too the dopants form a sheet. Its carriers can pass to the other side, 1 to 2 nm away, so that reference isn't a bulk crystal's at a set Fermi level. The shift is the doped cell's barrier for electrons less the clean cell's, from the electrostatic potential at the deep atoms of each side, so that it includes any band bending in the first 1 to 2 nm. The barrier for holes changes by as much the other way. A barrier lies between the Fermi level and a band edge of bulk Si, and is negative where the Fermi level is in that band. C was also tried in place of Co or as an interstitial, with DFT only where the potential put that near the lowest. Sites that replace different atoms are compared at the chemical potentials that the crystals Si and CoSi₂ set.", "warnings": ["In r²SCAN the fit leaves CoSi₂ under a mean tension of 3.8 GPa, which can move a misfitting dopant's energy there by tenths of an eV from a relaxed film's.", "Some of these results are doubtful; see the notes after them."], "dopant_density_in_1e14_per_cm2": 1.69, "segregation_energy_eV": {"from the interior of Si": {"r2SCAN": -0.14, "HSE06": -0.16}, "from the interior of CoSi₂": {"r2SCAN": -2.44, "HSE06": -2.46}}, "electron_barrier_shift_eV": {"r2SCAN": 0.0, "HSE06": -0.01}, "lowest_site_at_the_interface": {"relaxed_in": "r2SCAN", "place": "the second atomic layer of Si", "sort": "in place of Si", "height_over_the_boundary_A": -1.8, "neighbours": "4 Si at 2.01 to 2.03 Å", "replaces_atom": 87}, "partition_energy_eV": {"inside CoSi₂ less inside Si": {"r2SCAN": 2.29, "HSE06": 2.3}}, "barriers_eV": {"r2SCAN": {"clean": {"for electrons": 0.59, "for holes": 0.19}, "doped": {"for electrons": 0.59, "for holes": 0.19}}, "HSE06": {"clean": {"for electrons": 0.81, "for holes": 0.35}, "doped": {"for electrons": 0.8, "for holes": 0.36}}}, "at_a_lower_density_in_r2SCAN": {"dopant_density_in_1e14_per_cm2": 0.84, "segregation_energy_eV": {"from the interior of Si": -0.1, "from the interior of CoSi₂": -2.26}, "electron_barrier_shift_eV": -0.02, "neighbours_at_the_interface": "4 Si at 1.99 to 2.02 Å"}, "over_all_sorts_of_site_in_r2SCAN": {"lowest_sort": {"at the interface": "as an interstitial", "inside Si": "in place of Si", "inside CoSi₂": "in place of Co"}, "segregation_energy_eV": {"from the interior of Si": -0.24, "from the interior of CoSi₂": -0.88}, "electron_barrier_shift_eV": 0.04}, "sites": [{"relaxed_in": "r2SCAN", "place": "the interior of Si", "sort": "in place of Si", "height_over_the_boundary_A": -14.0, "neighbours": "4 Si at 2.02 to 2.03 Å", "replaces_atom": 45, "counts_as_the_interface": false, "energy_eV": {"r2SCAN": 0.14, "HSE06": 0.16}}, {"relaxed_in": "r2SCAN", "place": "the seventh atomic layer of Si", "sort": "in place of Si", "height_over_the_boundary_A": -8.6, "neighbours": "4 Si at 2.02 to 2.03 Å", "replaces_atom": 49, "counts_as_the_interface": false, "energy_eV": {"r2SCAN": 0.08}}, {"relaxed_in": "r2SCAN", "place": "the third atomic layer of Si", "sort": "in place of Si", "height_over_the_boundary_A": -3.2, "neighbours": "4 Si at 2.00 to 2.05 Å", "replaces_atom": 80, "counts_as_the_interface": true, "energy_eV": {"r2SCAN": 0.08, "HSE06": 0.1}, "electron_barrier_shift_eV": {"r2SCAN": 0.02, "HSE06": 0.02}}, {"relaxed_in": "r2SCAN", "place": "the third atomic layer of Si", "sort": "in place of Si", "height_over_the_boundary_A": -3.1, "neighbours": "4 Si at 2.04 to 2.07 Å", "replaces_atom": 86, "counts_as_the_interface": true, "energy_eV": {"r2SCAN": 0.48}, "electron_barrier_shift_eV": {"r2SCAN": -0.01}}, {"relaxed_in": "r2SCAN", "place": "the second atomic layer of Si", "sort": "in place of Si", "height_over_the_boundary_A": -1.8, "neighbours": "4 Si at 2.01 to 2.03 Å", "replaces_atom": 87, "counts_as_the_interface": true, "energy_eV": {"r2SCAN": 0.0, "HSE06": 0.0}, "electron_barrier_shift_eV": {"r2SCAN": 0.0, "HSE06": -0.01}}, {"relaxed_in": "r2SCAN", "place": "the first atomic layer of Si", "sort": "in place of Si", "height_over_the_boundary_A": -0.5, "neighbours": "4 Si at 2.01 to 2.04 Å", "replaces_atom": 82, "counts_as_the_interface": true, "energy_eV": {"r2SCAN": 0.19}, "electron_barrier_shift_eV": {"r2SCAN": 0.01}}, {"relaxed_in": "r2SCAN", "place": "the interface", "sort": "as an interstitial", "height_over_the_boundary_A": 1.0, "neighbours": "4 Si at 1.86 to 2.02 Å", "counts_as_the_interface": true, "energy_eV": {"r2SCAN": -0.1, "HSE06": -0.15}, "electron_barrier_shift_eV": {"r2SCAN": 0.04, "HSE06": 0.04}}, {"relaxed_in": "r2SCAN", "place": "the interior of CoSi₂", "sort": "in place of Co", "height_over_the_boundary_A": 8.3, "neighbours": "4 Si at 2.04 to 2.09 Å", "replaces_atom": 132, "moved_off_that_site_A": 0.5, "counts_as_the_interface": false, "energy_eV": {"r2SCAN": 0.78}}, {"relaxed_in": "r2SCAN", "place": "the interior of CoSi₂", "sort": "in place of Si", "height_over_the_boundary_A": 10.0, "neighbours": "4 Co at 1.91 to 1.99 Å", "replaces_atom": 140, "moved_off_that_site_A": 0.5, "largest_move_of_another_atom_A": 0.8, "counts_as_the_interface": false, "energy_eV": {"r2SCAN": 2.44, "HSE06": 2.46}}], "change_in_an_electrons_potential_energy": {"about": "In r²SCAN, with the dopant on that lowest site: the median over the other atoms in slices of 4 Å, against the deep atoms of Si.", "height_over_the_boundary_A": [-30, -26, -22, -18, -14, -10, -6, -2, 2, 6, 10, 13], "eV": [0.0, 0.0, 0.0, 0.0, 0.0, 0.0, 0.02, -0.04, 0.03, 0.0, 0.0, 0.0]}, "structures": {"about": "Cartesian positions in Å, both relaxed in r²SCAN. The doped one has the lowest site at the interface, and began from PET-MAD's relaxed structure. Atoms count from 1.", "cell": [[7.6993, 0.0, 0.0], [0.0, 7.6993, 0.0], [0.0, 0.0, 59.4562]], "boundary_z": 38.17, "held_atoms": [1, 2, 9, 10, 17, 18, 25, 26, 33, 34, 35, 36, 37, 38, 39, 40, 144, 145, 146, 152, 153, 154, 160, 161, 162, 168, 169, 170], "clean": ["Si 3.557 3.856 7.873", "Si 3.905 5.781 9.158", "Si 5.825 1.931 10.518", "Si 5.788 3.856 11.878", "Si 0.014 0.006 13.238", "Si 0.016 1.931 14.600", "Si 1.941 5.781 15.961", "Si 1.941 0.007 17.323", "Si 3.557 0.006 7.874", "Si 3.905 1.931 9.159", "Si 5.825 5.781 10.518", "Si 5.788 0.006 11.878", "Si 0.014 3.856 13.239", "Si 0.016 5.781 14.600", "Si 1.941 1.931 15.961", "Si 1.941 3.856 17.321", "Si 7.406 3.856 7.874", "Si 0.055 5.781 9.159", "Si 1.976 1.931 10.518", "Si 1.939 3.856 11.878", "Si 3.863 0.007 13.238", "Si 3.866 1.931 14.600", "Si 5.791 5.781 15.961", "Si 5.790 0.007 17.323", "Si 7.406 0.007 7.874", "Si 0.055 1.931 9.159", "Si 1.976 5.781 10.518", "Si 1.939 0.006 11.878", "Si 3.863 3.856 13.239", "Si 3.866 5.781 14.600", "Si 5.791 1.931 15.961", "Si 5.790 3.856 17.321", "H 2.083 3.855 7.671", "H 4.123 3.855 6.500", "H 2.083 0.006 7.673", "H 4.122 0.007 6.500", "H 0.273 3.855 6.500", "H 5.933 3.857 7.672", "H 5.933 0.007 7.671", "H 0.273 0.007 6.500", "Si 3.866 3.856 18.682", "Si 3.866 5.780 20.045", "Si 5.790 1.933 21.406", "Si 5.790 3.856 22.771", "Si 0.016 0.007 24.124", "Si 0.016 1.927 25.491", "Si 1.940 5.788 26.851", "Si 1.940 0.006 28.226", "Si 3.865 3.859 29.555", "Si 3.866 0.007 18.684", "Si 3.866 1.933 20.045", "Si 5.790 5.780 21.406", "Si 5.790 0.007 22.764", "Si 0.016 3.856 24.133", "Si 0.016 5.786 25.489", "Si 1.940 1.925 26.853", "Si 1.940 3.858 28.199", "Si 3.865 0.006 29.593", "Si 0.016 3.856 18.682", "Si 0.016 5.780 20.045", "Si 1.941 1.933 21.406", "Si 1.941 3.856 22.771", "Si 3.865 0.007 24.124", "Si 3.865 1.927 25.491", "Si 5.790 5.788 26.851", "Si 5.790 0.006 28.226", "Si 0.016 3.859 29.555", "Si 0.016 0.007 18.684", "Si 0.016 1.933 20.045", "Si 1.941 5.780 21.406", "Si 1.941 0.007 22.764", "Si 3.865 3.856 24.133", "Si 3.865 5.786 25.490", "Si 5.790 1.925 26.853", "Si 5.790 3.858 28.199", "Si 0.016 0.006 29.593", "Si 3.865 5.761 30.938", "Si 5.790 1.959 32.291", "Si 5.790 3.851 33.711", "Si 0.015 0.000 34.945", "Si 0.015 1.873 36.401", "Si 1.940 6.361 37.618", "Si 3.865 1.953 30.931", "Si 5.790 5.756 32.300", "Si 5.790 0.013 33.601", "Si 0.015 3.849 35.095", "Si 0.015 5.826 36.381", "Si 1.940 1.075 37.645", "Si 0.016 5.761 30.938", "Si 1.940 1.958 32.291", "Si 1.940 3.851 33.711", "Si 3.865 0.000 34.945", "Si 3.865 1.873 36.401", "Si 5.790 6.361 37.619", "Si 0.016 1.953 30.932", "Si 1.940 5.756 32.300", "Si 1.940 0.013 33.601", "Si 3.865 3.849 35.095", "Si 3.865 5.827 36.380", "Si 5.790 1.075 37.645", "Si 5.792 5.860 39.940", "Si 3.865 7.671 40.126", "Co 1.940 3.902 41.132", "Si 3.865 3.863 42.520", "Si 1.940 5.732 42.592", "Co 0.015 1.969 43.853", "Co 3.865 1.752 38.726", "Si 5.790 1.854 39.991", "Si 3.865 3.625 39.972", "Co 1.940 7.674 41.364", "Si 3.865 0.022 42.622", "Si 1.940 1.966 42.557", "Co 0.015 5.757 43.863", "Si 1.939 5.860 39.940", "Si 0.015 7.670 40.125", "Co 5.790 3.902 41.132", "Si 0.015 3.862 42.520", "Si 5.789 5.732 42.592", "Co 3.865 1.969 43.853", "Co 0.015 1.753 38.726", "Si 1.940 1.854 39.990", "Si 0.015 3.625 39.971", "Co 5.790 7.674 41.364", "Si 0.015 0.023 42.622", "Si 5.790 1.966 42.557", "Co 3.865 5.757 43.863", "Si 1.940 1.945 45.166", "Si 0.015 3.859 45.186", "Co 5.790 0.016 46.464", "Si 1.940 5.786 45.166", "Si 0.015 0.015 45.166", "Co 5.790 3.866 46.477", "Si 5.790 1.945 45.166", "Si 3.865 3.859 45.186", "Co 1.940 0.016 46.464", "Si 5.790 5.786 45.166", "Si 3.865 0.015 45.166", "Co 1.940 3.866 46.477", "Si 0.015 0.023 47.770", "Si 5.790 1.938 47.780", "Co 3.865 5.795 49.073", "Si 5.789 5.793 50.374", "Si 3.865 0.018 50.376", "Co 1.940 3.868 51.663", "Si 3.865 3.868 52.956", "Si 1.940 5.793 52.956", "Si 0.015 3.866 47.774", "Si 5.790 5.790 47.776", "Co 3.865 1.942 49.078", "Si 5.789 1.942 50.372", "Si 3.865 3.868 50.377", "Co 1.940 0.018 51.663", "Si 3.865 0.019 52.956", "Si 1.940 1.943 52.956", "Si 3.865 0.023 47.770", "Si 1.940 1.938 47.780", "Co 0.015 5.795 49.073", "Si 1.940 5.793 50.374", "Si 0.015 0.018 50.376", "Co 5.789 3.868 51.663", "Si 0.015 3.868 52.956", "Si 5.790 5.793 52.956", "Si 3.865 3.866 47.774", "Si 1.940 5.790 47.775", "Co 0.015 1.942 49.078", "Si 1.940 1.942 50.372", "Si 0.015 3.868 50.377", "Co 5.789 0.018 51.663", "Si 0.015 0.019 52.956", "Si 5.790 1.943 52.956"], "doped": ["Si 3.557 3.856 8.076", "Si 3.905 5.781 9.361", "Si 5.825 1.938 10.722", "Si 5.788 3.865 12.082", "Si 0.014 0.021 13.444", "Si 0.016 1.948 14.805", "Si 1.941 5.804 16.168", "Si 1.941 0.031 17.531", "Si 3.557 0.006 8.076", "Si 3.905 1.931 9.361", "Si 5.825 5.788 10.721", "Si 5.788 0.015 12.082", "Si 0.014 3.871 13.444", "Si 0.016 5.798 14.806", "Si 1.941 1.953 16.167", "Si 1.941 3.880 17.529", "Si 7.406 3.856 8.076", "Si 0.055 5.781 9.361", "Si 1.976 1.939 10.721", "Si 1.938 3.865 12.082", "Si 3.863 0.021 13.443", "Si 3.865 1.948 14.805", "Si 5.790 5.804 16.168", "Si 5.789 0.031 17.531", "Si 7.406 0.007 8.076", "Si 0.055 1.931 9.361", "Si 1.976 5.788 10.721", "Si 1.938 0.015 12.082", "Si 3.863 3.871 13.444", "Si 3.865 5.798 14.806", "Si 5.790 1.953 16.167", "Si 5.789 3.880 17.529", "H 2.083 3.855 7.874", "H 4.123 3.855 6.702", "H 2.083 0.006 7.875", "H 4.122 0.007 6.703", "H 0.273 3.855 6.703", "H 5.933 3.857 7.874", "H 5.933 0.007 7.873", "H 0.273 0.007 6.703", "Si 3.865 3.885 18.892", "Si 3.865 5.812 20.254", "Si 5.792 1.970 21.620", "Si 5.792 3.898 22.983", "Si 0.015 0.046 24.342", "Si 0.015 1.973 25.699", "Si 1.951 5.840 27.079", "Si 1.950 0.074 28.444", "Si 3.864 3.892 29.793", "Si 3.865 0.038 18.894", "Si 3.865 1.964 20.259", "Si 5.791 5.817 21.614", "Si 5.792 0.043 22.976", "Si 0.015 3.907 24.352", "Si 0.015 5.833 25.723", "Si 1.943 1.976 27.055", "Si 1.950 3.897 28.414", "Si 3.864 0.100 29.835", "Si 0.015 3.885 18.890", "Si 0.015 5.811 20.252", "Si 1.938 1.970 21.620", "Si 1.937 3.898 22.983", "Si 3.864 0.048 24.332", "Si 3.864 1.972 25.692", "Si 5.778 5.840 27.079", "Si 5.778 0.074 28.444", "Si 0.015 3.904 29.748", "Si 0.015 0.037 18.892", "Si 0.015 1.964 20.254", "Si 1.939 5.817 21.614", "Si 1.937 0.043 22.976", "Si 3.864 3.903 24.342", "Si 3.864 5.832 25.703", "Si 5.785 1.976 27.055", "Si 5.778 3.897 28.414", "Si 0.014 0.069 29.790", "Si 3.864 5.827 31.122", "Si 5.853 2.033 32.570", "Si 5.843 3.984 33.942", "Si 0.014 -0.099 35.246", "Si 0.014 2.042 36.506", "Si 1.693 6.371 37.523", "Si 3.864 2.023 31.248", "Si 5.793 5.819 32.462", "Si 5.837 0.028 33.811", "Si 0.014 4.267 35.419", "C 0.014 6.006 36.464", "Si 1.916 1.084 37.669", "Si 0.014 5.815 31.108", "Si 1.875 2.033 32.570", "Si 1.884 3.984 33.942", "Si 3.864 0.010 35.060", "Si 3.864 1.901 36.469", "Si 6.033 6.371 37.522", "Si 0.014 2.009 31.136", "Si 1.935 5.818 32.462", "Si 1.891 0.028 33.811", "Si 3.864 3.910 35.218", "Si 3.863 5.857 36.504", "Si 5.812 1.085 37.669", "Si 5.867 5.842 39.883", "Si 3.864 7.602 40.087", "Co 1.944 3.898 41.128", "Si 3.865 3.853 42.514", "Si 1.946 5.711 42.589", "Co 0.015 1.948 43.844", "Co 3.865 1.713 38.757", "Si 5.783 1.837 40.015", "Si 3.865 3.612 39.964", "Co 1.941 7.636 41.355", "Si 3.865 -0.005 42.605", "Si 1.944 1.942 42.550", "Co 0.015 5.740 43.860", "Si 1.863 5.841 39.883", "Si 0.015 7.670 40.139", "Co 5.786 3.899 41.128", "Si 0.015 3.846 42.522", "Si 5.782 5.712 42.589", "Co 3.865 1.951 43.843", "Co 0.015 1.769 38.785", "Si 1.946 1.837 40.015", "Si 0.015 3.638 39.991", "Co 5.787 7.636 41.355", "Si 0.015 0.002 42.624", "Si 5.786 1.942 42.550", "Co 3.864 5.740 43.870", "Si 1.940 1.931 45.162", "Si 0.015 3.839 45.182", "Co 5.789 0.004 46.463", "Si 1.938 5.773 45.163", "Si 0.015 0.000 45.166", "Co 5.791 3.852 46.473", "Si 5.789 1.931 45.162", "Si 3.865 3.839 45.183", "Co 1.940 0.004 46.463", "Si 5.791 5.773 45.163", "Si 3.865 0.002 45.163", "Co 1.939 3.852 46.473", "Si 0.015 0.016 47.768", "Si 5.789 1.927 47.778", "Co 3.865 5.790 49.072", "Si 5.789 5.791 50.373", "Si 3.865 0.014 50.374", "Co 1.940 3.868 51.663", "Si 3.865 3.868 52.956", "Si 1.940 5.793 52.956", "Si 0.015 3.856 47.772", "Si 5.788 5.777 47.772", "Co 3.865 1.937 49.077", "Si 5.789 1.940 50.370", "Si 3.865 3.863 50.375", "Co 1.940 0.018 51.663", "Si 3.865 0.019 52.956", "Si 1.940 1.943 52.956", "Si 3.865 0.017 47.767", "Si 1.940 1.927 47.778", "Co 0.015 5.788 49.070", "Si 1.940 5.791 50.373", "Si 0.015 0.013 50.375", "Co 5.789 3.868 51.663", "Si 0.015 3.868 52.956", "Si 5.790 5.793 52.956", "Si 3.865 3.859 47.771", "Si 1.942 5.777 47.772", "Co 0.015 1.934 49.078", "Si 1.940 1.940 50.370", "Si 0.015 3.862 50.376", "Co 5.789 0.018 51.663", "Si 0.015 0.019 52.956", "Si 5.790 1.943 52.956"]}, "notes_on_the_results": {"warnings": ["Inside CoSi₂, r²SCAN puts C 1.66 eV lower in place of Co, so the main value from there isn't counted from its lowest site.", "In r²SCAN the segregation energy from CoSi₂ changes by +0.18 eV at the lower density, so the main value isn't a lone dopant's."]}, "run_times": ["r²SCAN relaxation in our DFT code, 31 runs (170 to 340 atoms): 127 to 881 s each on 16 vCPUs (AMD EPYC).", "search of the dopant's sites with the learned potential PET-MAD (170 atoms): 721 s on 16 vCPUs (Intel Xeon).", "r²SCAN single point in our DFT code, 35 runs (2 to 340 atoms): 3 to 669 s each on 16 vCPUs (AMD EPYC).", "HSE06 single point in our DFT code, 12 runs (170 to 171 atoms): 251 to 585 s each on 32 vCPUs (AMD EPYC).", "HSE06 single point in our DFT code, 4 runs (2 to 170 atoms): 7 to 344 s each on 16 vCPUs (AMD EPYC, Intel Xeon).", "HSE06 single point in our DFT code, 3 runs (170 atoms): 1,975 to 3,359 s each on 60 vCPUs (AMD EPYC, Intel Xeon).", "r²SCAN band edges of a bulk crystal in our DFT code, 2 runs (2 atoms): 5 s each on 16 vCPUs (AMD EPYC).", "HSE06 band edges of a bulk crystal in our DFT code (2 atoms): 7 s on 16 vCPUs (AMD EPYC)."]}